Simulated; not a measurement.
{"formula": "Zr5Ga4", "space_group": "P6_3/mcm", "property": "orbital make-up of the electronic states", "method": {"name": "r²SCAN, with Löwdin's projections of the states", "program": "our DFT code", "known_error": "In our tests on 61 crystals, our DFT code and VASP agreed within 0.05 eV on a centre and 1 point on a share nine times in ten, but another choice of orbitals often changes a share by 10 to 60% of itself, and typically moves a centre by 0.1 eV, or by 0.3 for an early metal's d and 0.7 for a metal's p."}, "notes": ["Our DFT code projects the states on free atoms' orbitals, made orthogonal by Löwdin's method, and our own script averages over energy, so counts and shares are approximate.", "A shell's centre is the mean energy of the middle 80% of its filled states, over all its element's atoms, and its marks are the means around their 10% and 90% points. Its count includes its share of the bonds, so a formally empty shell has one too.", "Energies are from the Fermi level, and states are counted down to −17 eV. A shell may have gaps between its marks, so its centre is a mean and needn't be a level. Weight in a distant band can pull a mark far out, and the centre too.", "Densities of states are of both spins, and are converged to about 5%, except beside narrow peaks and in dips. Those at the Fermi level are averaged over about 0.1 eV, so beside a steep edge they take in its tail.", "The rest of the states lies in shells that aren't named, such as most elements' outer s, or in no orbital, as between the atoms. Most metals' empty p shells aren't projected on, so their neighbours' counts and shares take in part of that weight."], "caution": "The crystal's structure or ground state is in some doubt; see the notes after the results.", "values": {"filled_shells": {"Zr 4d": {"electrons_per_atom": 3.1, "centre_eV": -1.56, "lower_mark_eV": -5.0, "upper_mark_eV": -0.3}, "Ga 4s": {"electrons_per_atom": 1.1, "centre_eV": -6.35, "lower_mark_eV": -7.9, "upper_mark_eV": -3.7}, "Ga 4p": {"electrons_per_atom": 2.3, "centre_eV": -2.06, "lower_mark_eV": -5.1, "upper_mark_eV": -0.6}}, "states_at_the_fermi_level_per_eV_per_atom": 0.85, "mean_states_per_eV_per_atom_in_ranges_from_the_fermi_level": {"−1.5 to 0 eV": 0.95, "−0.3 to 0 eV": 0.81, "0 to 0.3 eV": 0.77, "0 to 1.5 eV": 0.51}, "shares_at_the_fermi_level_percent": {"Zr 4d": 74, "Ga 4p": 22, "Ga 4s": 1, "the rest": 4}, "states_at_the_fermi_level_per_eV_per_atom_of_its_element": {"Zr 4d": 1.13, "Ga 4s": 0.017, "Ga 4p": 0.41}}, "structure": {"cell": {"a": 8.378, "c": 5.759}, "sites": [["Zr", "4d", "1/3", "2/3", 0], ["Zr", "6g", 0.2746, 0, 0.25], ["Ga", "2b", 0, 0, 0], ["Ga", "6g", 0.6206, 0, 0.25]], "relaxed_in": "r²SCAN", "starting_structure": "a calculated one from the Materials Project"}, "ground_state": {"method": "r²SCAN", "program": "our DFT code", "energy_above_hull_meV_per_atom": 49, "magnetic_order": "antiferromagnetic"}, "notes_on_the_results": {"notes": ["Within 1.5 eV of the Fermi level the density of states, per eV and atom and averaged over about 0.1 eV, is highest (1.36) at −1.40 eV. It stays above half of that from −2.18 to −1.02 eV. Within 1.5 eV of the Fermi level it is lowest (0.29) at +1.15 eV.", "The remaining notes are on the crystal's structure and ground state.", "Only some starts reach its moments, and DFT often gives such a metal moments that the real one lacks, so this one's may not be real."]}, "run_times": {"this_property": ["Our DFT code, r²SCAN single point with density of states (36 atoms, 75 k-points, 486-point k-mesh for the density of states, spin-polarised): 4.3 min on 16 vCPUs (AMD EPYC)."]}}